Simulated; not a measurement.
{"formula": "BaSn2", "space_group": "P6_3/mmc", "property": "optical response and colour of a metal", "method": {"name": "r²SCAN", "program": "dft", "known_error": "In our tests on 21 metals, its reflectance near 633 nm missed the measured one by 4 percentage points in the median, but by 19 to 28 in copper, TiN and AuAl₂, and in an earlier test by 38 in VN."}, "notes": ["The spectrum is that of independent particles, without local fields or spin–orbit coupling. The free electrons' damping isn't calculated, but taken as 0.1 eV. The transitions between bands are smeared by 0.1 eV, and their lifetimes, which would smooth peaks and dips, are left out.", "A reflectance is a flat surface's at normal incidence, and the colour is that of its mirror reflection in daylight. They and ε are means over polarisations. The film is free-standing and has that mean ε, and the sunlight is AM1.5G. The sphere is far smaller than the wavelength, and a value for a range is a mean over photon energy."], "caution": "Some of these results are doubtful; see the notes after them.", "values": {"unscreened_plasma_energy_of_free_electrons_eV": null, "polarisation_of_plasmon_and_onset": "none, as they are those of the mean ε", "lowest_plasmon_eV": null, "interband_onset_eV": null, "reflectance_percent": {"450 nm": 51, "550 nm": 49, "633 nm": 48, "650 nm": 48}, "permittivity_at_633_nm": {"ε1": 12, "ε2": 19}, "interband_ε2": {"0.5 eV": 16, "0.75 eV": 13, "1 eV": 13, "1.25 eV": 13, "1.5 eV": 16, "2 eV": 19, "3 eV": 18, "5 eV": 6.4}, "colour_CIELAB": {"L*": 75, "a*": -1, "b*": -2, "C*": 2}, "sunlight_absorbed_by_an_opaque_piece_percent": 52, "daylight_through_a_10_nm_film_percent": 21, "width_of_hyperbolic_range_eV": 0.0, "absorption_of_a_small_sphere_in_water_um2_per_um3": {"400 to 700 nm": 11, "700 to 1350 nm": 3.2}, "mean_interband_ε2_from_800_to_2500_nm": 14}, "structure": {"cell": {"a": 4.687, "c": 22.74}, "sites": [["Ba", "2a", 0, 0, 0], ["Ba", "2b", 0, 0, 0.25], ["Sn", "4f", "1/3", "2/3", 0.0986], ["Sn", "4f", "1/3", "2/3", 0.6493]], "relaxed_in": "r²SCAN", "starting_structure": "a calculated one from the Alexandria database"}, "ground_state": {"method": "r²SCAN", "program": "dft", "energy_above_hull_meV_per_atom": 24, "magnetic_order": "none"}, "notes_on_the_results": {"notes": ["In this method it is a semimetal, whose few free carriers depend on how the Fermi level is smeared. Their plasma energy comes out about 1.1 eV (1.1 across c and 0.9 along c), which is too rough to count as a value, and the plasmon gets none either.", "Up to 8 eV, the mean ε₂ of the transitions between bands has local peaks of 16 at 0.5 eV and 22 at 2.4 eV. It is already over 1 at 0.3 eV, the lowest energy that is looked at, so no onset is given.", "At 633 nm, depending on the polarisation, it reflects 51% across c and 42% along c, a contrast of 9 points.", "The absorption of a small sphere of it in water has no strong, clear peak between 0.5 and 5 eV, but rises to 87 μm² per μm³ by 5 eV. The sphere's plasmon needs ε₁ near −3.5 and a small ε₂.", "From 2.72 eV to 3.87 eV, ε₁ is negative for one polarisation and positive for another, and that is the widest of several such stretches. But to count as hyperbolic it has to be larger in size than ε₂ in both, and no such range is 0.05 eV wide. Within that stretch it comes nearest at 3.56 eV, where ε is −9.6 + 15i across c and 3.0 + 12i along c.", "The remaining notes are on the crystal's structure and ground state.", "The crystal lies 24 meV per atom above another structure of this formula, a measured one (COD 8102994) in space group P-3m1."]}, "run_times": {"this_property": ["r²SCAN single point with independent-particle optics (12 atoms, 162 k-points, 211 bands, k·p interpolation between the k-points): 5.6 min on 4 vCPUs (Intel Xeon)."]}}